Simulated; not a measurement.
{"formula": "CuSbS2", "space_group": "Pnma", "property": "electronic permittivity and Born charges", "method": {"name": "HSE06 perturbation theory, with the ions held, on the structure from r²SCAN+rVV10", "program": "dft", "known_error": "In our tests of HSE06 on 19 crystals without moments, the electronic permittivity was typically 2% from the measured one, and at worst 35% too low."}, "notes": ["Those differ slightly, which adds to the error of any difference between the runs, and can by itself fail a check.", "The structure's stability wasn't tested in HSE06.", "The values leave out spin–orbit coupling.", "The remaining notes are on the crystal's structure and ground state.", "r²SCAN+rVV10 puts Cu's and Ag's filled d levels too high, so such a compound's gap is typically 0.6 to 1.1 eV too narrow, and can close."], "caution": "Some of these results are doubtful; see the notes after them.", "structure": {"cell": {"a": 6.045, "b": 3.772, "c": 14.41}, "sites": [["Cu", "4c", 0.2458, 0.25, 0.1736], ["Sb", "4c", 0.2738, 0.25, 0.9364], ["S", "4c", 0.1216, 0.25, 0.3224], ["S", "4c", 0.378, 0.25, 0.5986]], "relaxed_in": "r²SCAN+rVV10", "starting_structure": "a measured one from the Crystallography Open Database"}, "values": {"electronic_permittivity": null, "refractive_index": null, "principal_refractive_indices": null, "birefringence": null, "reflectance_below_the_gap": null, "electronic_polarisability_Å3_per_formula_unit": null, "electronic_permittivity_tensor": null, "born_charges_e": null}, "ground_state": {"method": "r²SCAN+rVV10", "program": "dft", "energy_above_hull_meV_per_atom": 2, "magnetic_order": "none"}, "notes_on_the_results": {"notes": ["The numbers that follow are only as calculated, and are too unsure to count as results. The response to a field didn't converge with the k-points of our usual mesh, and a run on a finer one gave no result.", "Electronic permittivity ε∞, with the ions held: 9.34 along a, 10.40 along b and 9.38 along c, with a mean of 9.71. Well below the gap and above the vibrations, the mean gives a refractive index of 3.116, and the birefringence is 0.169. Light that passes straight through the layers has indices of 3.057 and 3.225, which differ by 0.169.", "Born charges in e, as means over directions: Cu +0.71, Sb +3.59 (principal values +2.03, +3.82 and +4.93), S1 −1.99 (principal values −3.43, −1.70 and −0.85), S2 −2.31 (principal values −2.73, −2.23 and −1.96).", "Where the gap without exact exchange is narrow or closed, as it is here, HSE06's electronic permittivity can be far off.", "The remaining notes are on the crystal's structure and ground state.", "Learned potentials relaxed some other structures of this formula and put them higher, and DFT didn't calculate them, so one may still be lower."]}, "run_times": {"this_property": ["HSE06 single point (16 atoms, 24 k-points): 24 s on 16 vCPUs (AMD EPYC).", "HSE06 DFPT permittivity and Born charges with their ground state (16 atoms, 24 k-points): 17 min on 32 vCPUs (AMD EPYC).", "r²SCAN DFPT permittivity and Born charges with their ground state (16 atoms, 24 k-points): 1.8 min on 16 vCPUs (AMD EPYC).", "r²SCAN DFPT permittivity and Born charges with their ground state (16 atoms, 80 k-points, further k-points of its own for the field's response): 79 s on 16 vCPUs (AMD EPYC).", "HSE06 DFPT permittivity and Born charges with their ground state, unfinished (16 atoms, 108 k-points): 10 h on 32 vCPUs (AMD EPYC).", "Together these used 330 vCPU-hours."]}}